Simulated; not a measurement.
{"step": "CH3OH* → CH2OH* + H*", "covered_by": "acac*, 3 in the cell, or 1.8 a nm²", "abbreviations": {"acac": "acetylacetonate, C5H7O2"}, "face": "Ru(10-15)", "about": "Part of a network of reactions for the thermal atomic layer deposition of Ru on itself. The slab was cut from the crystal at rev-vdW-DF2's lattice (a = 2.711, c = 4.276 Å), and is 7.2 Å thick, with its lowest 50% of atoms held. It has narrow (0001) terraces, between steps of both close-packed sorts. In rev-vdW-DF2's tests of this slab with Cl, CO and an adatom, a finer k-mesh than the energies' moved an energy of adsorption by up to 0.01 eV (0.6%), a wider cell (where the site was the same) by 0.01 eV (0.6%), and more held layers by 0.13 eV (7.0%), where the percentages are of those energies' mean size.", "method": "Plane-wave PAW DFT in our DFT code. rev-vdW-DF2 made the structures and vibrations, from starts that learned potentials proposed, and r²SCAN+rVV10, optB88-vdW and RPBE are single points on those structures. optB88-vdW is close kin to rev-vdW-DF2, so their agreement shows little. RPBE has no dispersion, so it binds large fragments too weakly, to the slab and to each other. A star marks what is adsorbed. Energies are electronic, with no zero-point energy unless they say so. PET-MAD ran with D3 dispersion. The slab is Ru100, with its lowest 50 atoms held, in a cell of 1.69 nm² by 25 Å, with a dipole correction. Its k-mesh is 2×2 shifted for structures and 2×2 shifted for energies, which are extrapolated from a Gaussian smearing of 0.2 eV. Each energy had a search for lower electronic states. rev-vdW-DF2's also tested for a magnet, and the other methods have spin only where it found one. In a bond or a structure the slab's atoms are marked (s) and the layer's (l), and z is from the slab's highest atom under the layer alone. Atoms count as bonded within 1.22 times the sum of their covalent radii plus 0.1 Å, and hollows of different stacking aren't told apart. Wavenumbers are with the slab held still, so by the reduced mass the stretch of a bond to one of its atoms is too low, by up to about half where that atom is much the lighter. The layer is held still too, so the stretch of a heavy atom's bond to one of its light atoms can be several times too low. The layer's copies are spectators, and whatever the equation names is added to them. Every structure has that same count, which stay whole on the slab but are arranged anew, and its energy is taken against the layer alone, as its own search arranged it, which needn't be the lowest way. What is added can squeeze the spectators into the rest of a small cell, which can cost more than on a wide face at this coverage. Only a metal atom that is added, bare or in a complex, may bond to spectators, and not if one of its ligands is their like. Any other bond to one counts as another species, and so as another step. Whether such a layer would form, or last at a process's temperature, isn't tested here. Each reactant and product is at its lowest found, in a cell of its own with the whole layer.", "the_layer_alone_in_rev-vdW-DF2": {"copies_by_their_bonds": {"C to 1 Ru (×2); O to 1 Ru; O to 2 Ru": 1, "O to 2 Ru (×2)": 1, "C to 1 Ru (×2); O to 1 Ru (×2)": 1}}, "search": "The learned potential PET-MAD began 18 scans and 40 guesses with the bonds half made, tried tops in 64 further arrangements of the spectators, and refined the lowest. DFT tried 3 of its lowest paths, and a lower one may exist. Moves between sites, of the spectators too, are taken to be faster than the step.", "known_errors": ["Against 15 barriers of small molecules on Ru, Rh, Ir and NiAl, derived from measurements (three are those of functionals that match molecular beams, one of them RPBE), the mean absolute error was 0.41 eV (46% of the mean size) in rev-vdW-DF2, 0.50 (55%) in r²SCAN+rVV10, 0.35 (39%) in optB88-vdW and 0.16 (18%) in RPBE. On average rev-vdW-DF2 put the 7 from the gas 0.56 eV (77%) too low, the 5 splittings on the surface 0.29 eV (31%) too low and the 3 recombinations 0.28 eV (22%) too high. In rev-vdW-DF2, 29 differences between them of over 0.2 eV (0.87 on average) were 58% off, and 86% had the right sign. So rev-vdW-DF2 missed our pass mark (0.2 eV and 25%, with differences under 50% off and 85% right in sign). RPBE met it. Trends between faces are barely tested. No measured case had a halogen, a precursor or a large ligand, or was on Mo or a silicide.", "That check is of clean faces. Among spectators only two values were checked, water's binding among O on Ru and CO's barrier to burning among O on Rh (with 0.44 of a layer, against the measured 0.5), and the mean absolute error was 0.18 eV (20% of the mean size) in rev-vdW-DF2, 0.33 (37%) in r²SCAN+rVV10, 0.18 (21%) in optB88-vdW and 0.27 (30%) in RPBE. These are too few for a pass.", "A lower arrangement may exist. A fragment that is no step's reactant has seldom had such a start.", "Of 161 random states and tops on covered faces, a search twice as long from another seed found one lower by over 0.1 eV for 29 (18%), by 1.12 eV at most, and only a higher one for 25. It found one for 1 of the 2 that had none.", "In 14 random cases with no spin in the narrower cells, VASP's r²SCAN+rVV10 gave the saddles' heights over their two ends within 0.008 eV of this program's on average (1.0% of their mean size), and 0.04 eV at worst."], "outcome": "The top is a saddle that was converged on DFT's forces, with a negative curvature along its mode. DFT relaxations from its two sides gave the structures before and after it. Those could stop at 0.05 eV/Å, so either may be a shelf and no true minimum.", "top_above_the_reactants_eV": {"covered": {"rev-vdW-DF2": 0.85, "r²SCAN+rVV10": 0.89, "optB88-vdW": 0.97, "RPBE": 1.05, "range": "0.20 eV, 21% of their mean size (0.12 eV without RPBE)"}, "clean": {"rev-vdW-DF2": 0.41, "r²SCAN+rVV10": 0.39, "optB88-vdW": 0.52, "RPBE": 0.63}}, "top_above_the_free_molecule_eV": {"covered": {"rev-vdW-DF2": -0.63, "r²SCAN+rVV10": -0.81, "optB88-vdW": -0.46, "RPBE": 0.54, "range": "1.35 eV, 221% of their mean size (0.35 eV without RPBE)", "signs": "differ, but only by RPBE's"}, "clean": {"rev-vdW-DF2": -0.61, "r²SCAN+rVV10": -0.81, "optB88-vdW": -0.52, "RPBE": 0.23}}, "top_above_the_products_eV": {"covered": {"rev-vdW-DF2": 0.99, "r²SCAN+rVV10": 1.03, "optB88-vdW": 1.14, "RPBE": 1.18, "range": "0.19 eV, 18% of their mean size (0.15 eV without RPBE)"}, "clean": {"rev-vdW-DF2": 0.85, "r²SCAN+rVV10": 0.91, "optB88-vdW": 0.9, "RPBE": 0.89}}, "reaction_energy_eV": {"covered": {"rev-vdW-DF2": -0.13, "r²SCAN+rVV10": -0.14, "optB88-vdW": -0.17, "RPBE": -0.12, "range": "0.05 eV, 36% of their mean size (0.04 eV without RPBE)", "signs": "agree"}, "clean": {"rev-vdW-DF2": -0.44, "r²SCAN+rVV10": -0.52, "optB88-vdW": -0.37, "RPBE": -0.26}}, "rise_of_the_top_from_the_clean_face_eV": {"rev-vdW-DF2": -0.02, "r²SCAN+rVV10": 0.0, "optB88-vdW": 0.05, "RPBE": 0.32, "range": "0.34 eV, of values near zero (0.07 eV without RPBE)", "signs": "too near zero to tell"}, "rates": {"about": "By transition-state theory, at kT/h over the highest in free energy of the top and the two sides, with no tunnelling, diffusion or count of equivalent paths. Where two fragments meet, a constant is per site, and is to be multiplied by both coverages. The adsorbate's atoms vibrate harmonically on a rigid slab, with imaginary modes and those under 50 cm⁻¹ raised to that, which understates the entropy of what is loosely bound. They leave out the layer's own vibrations and the entropy of its arrangements.", "°C": [200, 300, 400], "forward": {"rev-vdW-DF2_zero_point_change_to_the_top_eV": -0.17, "rev-vdW-DF2_prefactor_over_the_top_at_300_°C_per_s": "3.0e+12", "log10_rate_constant_per_s": {"rev-vdW-DF2": [5.2, 6.5, 7.4], "r²SCAN+rVV10": [4.8, 6.1, 7.1], "optB88-vdW": [4.0, 5.5, 6.6], "RPBE": [3.0, 4.7, 5.9], "range": [2.2, 1.8, 1.5], "range_without_RPBE": [1.2, 1.0, 0.8]}}, "backward": {"rev-vdW-DF2_zero_point_change_to_the_top_eV": 0.01, "rev-vdW-DF2_prefactor_over_the_top_at_300_°C_per_s": "4.4e+13", "log10_rate_constant_per_s": {"rev-vdW-DF2": [2.9, 4.8, 6.2], "r²SCAN+rVV10": [2.4, 4.5, 5.9], "optB88-vdW": [1.3, 3.5, 5.1], "RPBE": [0.9, 3.2, 4.8], "range": [2.0, 1.6, 1.4], "range_without_RPBE": [1.6, 1.3, 1.1]}}, "from_the_gas": {"about": "Of an ideal gas that is trapped at every collision, and then either leaves or takes this step, on 15 sites a nm². It assumes a free way to where the path begins, which may be a ready hole in the layer, so the real chance may be orders of magnitude lower.", "collisions_per_site_and_s_at_10_Pa": [14000.0, 13000.0, 12000.0], "log10_chance_per_collision_if_the_way_in_is_free": {"rev-vdW-DF2": [0.0, 0.0, 0.0], "r²SCAN+rVV10": [0.0, 0.0, 0.0], "optB88-vdW": [0.0, -0.1, -0.2], "RPBE": [-8.9, -8.0, -7.3], "range": [8.9, 8.0, 7.3], "range_without_RPBE": [0.0, 0.1, 0.2]}}}, "in_rev-vdW-DF2": {"apart": {"CH3OH*": "O to 1 Ru", "CH2OH*": "C to 1 Ru; O to 1 Ru", "H*": "H to 3 Ru"}, "along_the_path": {"before": {"eV_against_the_top_on_the_structures_mesh": -0.79, "parting_C1–H3_Å": 1.1, "bonded": "O to 1 Ru"}, "top": {"eV_against_the_top_on_the_structures_mesh": 0.0, "parting_C1–H3_Å": 1.49, "bonded": "C to 1 Ru; H to 1 Ru; O to 1 Ru"}, "after": {"eV_against_the_top_on_the_structures_mesh": -0.53, "parting_C1–H3_Å": 2.51, "bonded": "C to 1 Ru; H to 3 Ru; O to 1 Ru"}}, "at_the_top": {"bonds_to_the_slab_Å": {"C1–Ru(s)": [2.21], "H3–Ru(s)": [1.71], "O5–Ru(s)": [2.3]}, "own_bonds_Å": {"C1–H2": 1.1, "C1–H4": 1.1, "C1–O5": 1.41, "O5–H6": 1.01}, "bader_charge_e": 0.03, "bader_charges_e": {"C1": 0.37, "H2": 0.06, "H3": -0.02, "H4": 0.06, "O5": -1.05, "H6": 0.61}, "work_function_eV": {"the_layer_alone": 4.04, "with_it": 4.17}, "wavenumbers_cm-1": "879i 94 135 158 197 216 543 861 916 995 1161 1182 1415 1424 1743 2943 2973 3055", "to_the_nearest_spectators_Å": ["H6–O(l) 1.70", "H2–H(l) 2.63", "O5–H(l) 4.01"], "structure_Å": "C1 0.00 0.00 2.17; H2 0.19 0.99 2.61; H3 0.96 0.14 1.03; H4 0.52 -0.82 2.68; O5 -1.37 -0.30 2.07; H6 -1.88 0.57 2.08; Ru(s) -0.36 -0.19 0.00; O(l) -2.36 2.20 1.92; H(l) 1.70 2.94 1.71; H(l) -5.26 -1.27 2.19"}}, "notes": ["Some of the clean face's values are from a cell of another width."], "doubts": ["The barrier to getting through the layer from the gas has no estimate here, and may be what limits this step."], "run_times": ["a search for a fragment's layers with the learned potential PET-MAD (240 atoms): 7,437 s on 16 vCPUs (AMD EPYC).", "anneals by molecular dynamics, and relaxations with a learned potential, and not DFT (142 atoms): 126 s on one shared H100.", "relaxations with a learned potential, and not DFT (142 atoms): 3 s on one shared H100.", "rev-vdW-DF2 relaxation of a slab in our DFT code, 4 runs (142 atoms): 330 to 714 s each on 16 vCPUs (AMD EPYC).", "rev-vdW-DF2 single point on a slab in our DFT code, with a search for lower electronic states, 4 runs (142 to 148 atoms): 78 to 901 s each on 16 vCPUs (AMD EPYC, Intel Xeon).", "a search for a fragment's poses with the learned potential PET-MAD (106 atoms): 294 s on 16 vCPUs (Intel Xeon).", "a search for a step's saddles with the learned potential PET-MAD, 2 runs (106 to 148 atoms): 728 to 2,758 s each on 16 vCPUs (AMD EPYC, Intel Xeon).", "a search for a fragment's poses among spectators with the learned potential PET-MAD (148 atoms): 1,062 s on 16 vCPUs (AMD EPYC).", "rev-vdW-DF2 search for a saddle and its ends in our DFT code, with the learned potential PET-MAD choosing the steps (148 atoms): 2,100 s on 16 vCPUs (AMD EPYC).", "r²SCAN+rVV10 single point on a slab in our DFT code, with a search for lower electronic states, 2 runs (142 to 148 atoms): 587 to 1,121 s each on 16 vCPUs (Intel Xeon).", "optB88-vdW single point on a slab in our DFT code, with a search for lower electronic states, 2 runs (142 to 148 atoms): 188 to 242 s each on 16 vCPUs (Intel Xeon).", "RPBE single point on a slab in our DFT code, with a search for lower electronic states, 2 runs (142 to 148 atoms): 64 to 67 s each on 16 vCPUs (AMD EPYC, Intel Xeon).", "rev-vdW-DF2 force constants of an adsorbate by finite differences in our DFT code (148 atoms): 3,002 s on 16 vCPUs (Intel Xeon)."]}